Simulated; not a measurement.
{"formula": "YIrB", "space_group": "P-6m2", "property": "optical response and colour of a metal", "method": {"name": "r²SCAN", "program": "dft", "known_error": "In our tests on 21 metals, its reflectance near 633 nm missed the measured one by 4 percentage points in the median, but by 19 to 28 in copper, TiN and AuAl₂, and in an earlier test by 38 in VN."}, "notes": ["The spectrum is that of independent particles, without local fields or spin–orbit coupling. The free electrons' damping isn't calculated, but taken as 0.1 eV. The transitions between bands are smeared by 0.1 eV, and their lifetimes, which would smooth peaks and dips, are left out.", "A reflectance is a flat surface's at normal incidence, and the colour is that of its mirror reflection in daylight. They and ε are means over polarisations. The film is free-standing and has that mean ε, and the sunlight is AM1.5G. The sphere is far smaller than the wavelength, and a value for a range is a mean over photon energy. The dip is the lowest clear local minimum from 390 to 750 nm, and its place is only rough.", "The lowest plasmon is taken as the first energy at which ε₁ rises through zero with an ε₂ under 2, or under 5 if that zero is sharp. The strongest peak of energy loss can lie far higher. Over 8 eV ε₁ often grazes zero, so the plasmon can be many eV wide, and another zero could have counted. Its energy hasn't been tested against measurement."], "values": {"unscreened_plasma_energy_of_free_electrons_eV": 5.6, "least_unscreened_plasma_energy_over_polarisations_eV": 4.06, "polarisation_of_plasmon_and_onset": "across c", "lowest_plasmon_eV": 9.78, "interband_onset_eV": null, "reflectance_percent": {"450 nm": 40, "550 nm": 44, "633 nm": 39, "650 nm": 40}, "permittivity_at_633_nm": {"ε1": 1.7, "ε2": 9.9}, "dip_in_reflectance": {"wavelength_nm": 480, "reflectance_percent": 38}, "interband_ε2": {"0.5 eV": 18, "0.75 eV": 29, "1 eV": 26, "1.25 eV": 19, "1.5 eV": 14, "2 eV": 10, "3 eV": 14, "5 eV": 7.6}, "colour_CIELAB": {"L*": 71, "a*": -3, "b*": 2, "C*": 4}, "sunlight_absorbed_by_an_opaque_piece_percent": 45, "daylight_through_a_10_nm_film_percent": 36, "width_of_hyperbolic_range_eV": 0.0, "absorption_of_a_small_sphere_in_water_um2_per_um3": {"400 to 700 nm": 16, "700 to 1350 nm": 7.7}, "mean_interband_ε2_from_800_to_2500_nm": 22}, "structure": {"cell": {"a": 3.652, "c": 4.311}, "sites": [["Y", "1a", 0, 0, 0], ["Ir", "1d", "1/3", "2/3", 0.5], ["B", "1f", "2/3", "1/3", 0.5]], "relaxed_in": "r²SCAN", "starting_structure": "a calculated one from the Alexandria database"}, "ground_state": {"method": "r²SCAN", "program": "dft", "energy_above_hull_meV_per_atom": 75, "magnetic_order": "none"}, "notes_on_the_results": {"notes": ["The free electrons' plasma energy is 5.60 eV (6.2 across c and 4.1 along c). The plasmon is given for light polarised across c, where the crystal conducts best. That polarisation's ε₁ first rises through zero at 1.95 eV, but with an ε₂ of 11 that is too damped to count as a plasmon. The lowest zero that is sharp, or has little loss, is the plasmon at 9.78 eV.", "Up to 8 eV, the mean ε₂ of the transitions between bands has local peaks of 31 at 0.8 eV and 16 at 3.3 eV. For light polarised across c, the ε₂ of the transitions between bands is already over 1 at 0.3 eV, the lowest energy that is looked at, so no onset is given. A clear window, in which it stays under 1 just above the plasmon, is looked for only where the plasmon lies under 5 eV.", "At 633 nm, by axis, ε is 0.21 + 11i across c and 4.8 + 6.9i along c. Depending on the polarisation, it reflects 44% across c and 29% along c, a contrast of 15 points.", "Between 0.5 and 5 eV, a small sphere of it in water absorbs with its most prominent peak at 1.80 eV, where its cross-section for each volume is 18 μm² per μm³ and ε is −4.4 + 9.7i for the polarisation that absorbs most. By 5 eV that cross-section has risen further, to 61. The sphere's plasmon needs ε₁ near −3.5 and a small ε₂.", "From 5.34 eV to 7.24 eV, ε₁ is negative for one polarisation and positive for another, and that is the widest of several such stretches. But to count as hyperbolic it has to be larger in size than ε₂ in both, and no such range is 0.05 eV wide. Within that stretch it comes nearest at 6.56 eV, where ε is −2.4 + 4.5i across c and 4.6 + 7.7i along c."]}, "run_times": {"this_property": ["r²SCAN single point with independent-particle optics (3 atoms, 1,440 k-points, 43 bands, k·p interpolation between the k-points): 27 s on 4 vCPUs (AMD EPYC)."]}}